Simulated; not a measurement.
{"formula": "CoO", "space_group": "R-3m", "property": "the elastic constants, and the bulk, shear and Young's moduli", "method": {"name": "small strains, starting from the crystal as relaxed in PBE", "program": "our DFT code", "run_in": "PBE", "as_run": ["Our DFT code strained the relaxed crystal, in PBE."], "by_quantity": ["bulk modulus: PBE, Hill's mean"], "in_general": "The cell is strained slightly along each independent direction, its atoms are relaxed, and the elastic constants are read from the stresses, in the ground state's own method and magnetic order. The moduli are Hill's means for a dense polycrystal at 0 K. They say how a perfect crystal gives at first, and nothing of when it yields or breaks. Our DFT code, VASP or ABINIT gives the forces and stresses, and our own scripts fit the constants to them. Outside our DFT code they also relax the atoms, and they correct VASP's stress for its cutoff.", "caveats": ["The ground state's runs didn't search the filling of the open d or f shell, so a state of lower energy, perhaps with a gap, may have been missed."]}, "notes": ["Our DFT code strained the relaxed crystal, in PBE."], "values": {"bulk_modulus_in_GPa": 190, "shear_modulus_in_GPa": 74, "Young's_modulus_in_GPa": 195}, "structure": {"cell": {"a": 2.823, "c": 8.019}, "sites": [["Co", "3a", 0, 0, 0], ["O", "3b", 0, 0, 0.5]], "relaxed_in": "PBE", "starting_structure": "a measured one from the Crystallography Open Database"}, "notes_on_the_results": {"notes": ["Elastic constants in GPa (atoms relaxed under strains of about 2%, x along a and y in the plane of a and b): C₁₁ = 250, C₁₂ = 113, C₁₃ = 173, C₃₃ = 373, C₄₄ = 88.0, C₁₄ = −17.9.", "A polycrystal, by Hill's mean: bulk modulus 190 GPa, shear modulus 73.6 GPa, Young's modulus 195 GPa, Poisson's ratio 0.33."]}, "run_times": {"this_calculation": ["Our DFT code, PBE relaxation in a fixed cell for the elastic constants, 5 runs (4 atoms, 26×26×26 k-mesh, spin-polarised, 1 step): 64 s to 2.9 min each on 16 vCPUs (Intel Xeon), summing to 8.1 min."]}}